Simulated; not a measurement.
{"film": "amorphous In–Zn oxide (In:Zn = 1:2)", "defect": "one added H", "series": "Added H atoms in amorphous In–Zn oxide (In:Zn = 1:2), from site to site", "method": "Plane-wave PAW DFT in our DFT code, at the one k-point (¼, ¼, ¼) and at the film's own fixed lattice. r²SCAN found the structures, with the middle of a smooth cutoff at 330 eV in the searches and then at 540 eV. HSE06, DD-PBE0 and HISS are single points at those structures, at 510 eV. DD-PBE0 has 1/ε∞ = 0.249 of exact exchange, by the film's calculated ε∞, and HISS is a double range-separated hybrid. An even number of electrons was relaxed without spin, and then tested for a lower magnetic state in r²SCAN, but in the hybrids only at saddles with a narrow gap. \"HSE06, relaxed\" is no single point, but has each structure converged again in HSE06. At each charge DFT relaxed starting structures about the site, and for a full shell that stayed there a learned potential proposed more. The lowest form at the site was taken, which needn't be the lowest in the cell. Where hops were searched, it then settled, step by step, into any lower minimum that it reaches with its electrons kept, either over less than 0.2 eV or, if that minimum is no hop away, by a way no higher than its lowest hop. Values are for the settled form unless they say otherwise. H was searched throughout one sphere, of radius 3.5 Å about an O, so its forms lie at different places. At +1 it's a hydroxyl. At −1 it was searched as H⁻ on metal, and separately as a hydroxyl beside two electrons that metals trap within 4.2 Å of the H, and a level takes the lower of those in each method unless it says otherwise. That second search mostly began by drawing two metals together as the O between them made way. It had no learned potential, hops or settling, so how fast its form arises is unknown, and charge 0 wasn't started from it. A formation energy has the Fermi level at the conduction edge, counts O from ½O₂ and H from ½H₂ at rest, and has Kumagai and Oba's correction for a charge's images. A level (q/q′) is the Fermi level at which those charges tie. Levels are counted from the same method's conduction edge in the perfect cell, with its atoms at rest, so a negative one is in the gap and a positive one in the band. That edge is at Γ, from a 2×2×2 mesh. Electrons that spread over more than a quarter of the atoms are the band's, and give no value. Atoms' shares and charges, lengths and harmonic wavenumbers are r²SCAN's. A free energy adds the ideal gas and three modes for each atom that comes or goes, and no other change in the film's vibrations or edges. To see whether the glass itself had relaxed, each full shell's form was undone, with any missing O put back in the best of up to 25 holes. A form one hop away wasn't, and may include such a gain. It's the end of one of the lowest few hops, and others may end lower. In, Ga and Zn count as bonded to O within 2.65, 2.35 and 2.5 Å, and to H within 2.45, 2.2 and 2.25. A bond to O is broken or made if it passes that by 0.15 Å on both sides. Coordinates are in Å from the O, the vacant site, the H or the middle of two H.", "film's_making": "The film is modelled by 7 cubic, periodic and stoichiometric cells of 156 atoms, with no surface and no hydrogen of their own. A learned potential cooled each from a melt, at 10 K/ps from 1,900 to 700 K, at no pressure. 1 more of this film's cells was dropped for beginning to crystallise. r²SCAN relaxed the cells to zero pressure, though a cube keeps a shear stress of about 1 GPa, and aged them: it put a vacancy (neutral, and +2) or a proton at each O, or a hydride beside each metal atom, relaxed, undid that and relaxed again, and kept any form that was over 0.04 eV lower with no O–O or metal–metal bond. A wider search can still find lower ones. A sputtered or ALD film isn't made so, and its structure may differ.", "known_errors": "At 34 sites r²SCAN's search was repeated with twice the effort and another seed. Of their 60 forms, 49 kept their energy within 0.05 eV. Seven came out lower, by up to 0.4 eV (about 30% of r²SCAN's gap), and four higher, by up to 0.75. Forms in five compositions were relaxed again in cells eight times as large, in r²SCAN at the lower cutoff and with no new search. Some bare vacancies then gave their electrons to the band, and fell by 0.4 to 1.5 eV (30% of r²SCAN's gap or more), so the small cell can hold forms that a film wouldn't. They were all three neutral ones whose filled level lay within 0.3 eV of the conduction edge, three of 13 from there to 0.7, and seven of nine at +1 within 0.6, but none of 13 deeper forms. With electrons kept at the defect, 39 levels moved by 0.05 eV (root mean square; 4% of that gap), and 81 formation energies by 0.06, but 20 others, in which more than five atoms move over 0.5 Å, by 0.18 (15%). At the same structures, 16 r²SCAN levels differed in VASP by 0.04 eV, and 40 formation energies by 0.07 (root mean squares; 3 and 5% of the gap). From each method's conduction edge, 29 levels lay on average 0.57 eV higher in r²SCAN than in the RPA with G₀W₀'s edge, and 0.40 higher in HSE06 (19 and 14% of G₀W₀'s gap). DD-PBE0's and HISS's differed from the RPA's by 2 and 5% of it (root mean squares), though their gaps are 17% wider. Those tests were made before the hydroxyl was searched at −1. With about twice the starts its energy stayed within 0.05 eV at 17 of 24 sites, fell at six, by up to 0.3 eV (about 25% of r²SCAN's gap), and rose at one, by 0.4. A site then also starts from the whole cell's other minima, which lowered about one in eight, by a median of 0.3 eV and up to 1.2. Others may be missed by as much. In cells eight times as large, 20 forms with two electrons trapped beside one H were relaxed again too. Five of the nine whose filled level lay over r²SCAN's conduction edge or within 0.3 eV of it gave them to the band, but none of 11 deeper ones. With their electrons kept, their levels moved by 0.05 eV (root mean square; 3% of r²SCAN's gap). With the hydroxyl, 13 r²SCAN levels differed in VASP by 0.02 eV (2% of the gap), and 11 lay on average 0.57 eV over the RPA's, HSE06's 0.36 over, DD-PBE0's 0.04 under and HISS's 0.06 over (19, 12, 1 and 2% of G₀W₀'s gap). The correction for images puts its whole charge at the H, which by a model of two point charges lowers its level by about 0.02 eV.", "lab_check": "We found no measured thermodynamic level or formation energy of this defect in an amorphous film, so those and their trends with composition are unchecked. r²SCAN and HSE06 make H a shallow donor in crystalline ZnO, In₂O₃ and β-Ga₂O₃, as H or muonium is observed to be, while DD-PBE0 and HISS put its (+1/−1) level 0.3 eV under β-Ga₂O₃'s conduction edge. In dense amorphous InGaZnO₄ each method makes the lowest H⁺ stabler than the lowest H⁻ up to the conduction edge, in all eight cells, and in HSE06 no neutral atom was stable at any of 58 sites, as measured carriers and muons imply. A hydroxyl beside two trapped electrons, which was searched after that check, is stabler than the cell's lowest H⁺ at the edge in one of them in DD-PBE0 and HISS, and in none in r²SCAN or HSE06. With no bar set, H⁻'s filled level there (at the 50 or so sites where it stood out from the valence band) was on average 27% shallower in HSE06 than a measured state that grows with H but may be OH's, and 3 to 6% deeper in HISS and DD-PBE0. Five of hydrogen's harmonic wavenumbers in crystalline ZnO and In₂O₃ were 5.3% from measured ones in r²SCAN (root mean square, with the stretches' anharmonicity taken out), which just misses our bar of 5%. HSE06's gap of amorphous InGaZnO₄ is 21% under measured ones, and DD-PBE0's and HISS's are 8 to 9% over.", "cell": {"atoms": "In24 Zn48 O84", "side_Å": 12.61, "film's_density_g/cm³": 6.17}, "site": "cell 6, site 130, an O that was chosen at random, apart from its cell's others", "cell's_gap_eV": {"r²SCAN": 1.11, "HSE06": 2.24, "DD-PBE0": 2.92, "HISS": 3.13, "HSE06, relaxed": 2.27}, "calculated_static_permittivity_in_the_correction": 14.1, "charges": [{"charge": "+1", "starting_structures": "50, of which 5 went to another place or bonding", "hydrogen_is": "a hydroxyl", "hydrogen": [{"nearest_O_Å": 1.028, "next_O_Å": 1.52, "between_those_O_Å": 2.53, "nearest_O's_metals": "Zn at 1.95 Å (4 O), Zn at 1.97 Å (4 O), Zn at 2.03 Å (4 O)", "Bader_charge_e": 0.63}], "from_the_chosen_site_Å": 1.03, "film's_change": {"furthest_move": "O by 0.50 Å"}, "atoms_within_3.5_Å_xyz": "H 0.00 0.00 0.00; O 0.71 -0.50 0.55; O -0.69 0.85 -1.06; Zn 1.82 1.05 0.96; Zn -0.69 -0.73 -2.15; Zn 0.78 1.98 -1.48; Zn 1.21 -2.30 -0.24; Zn 0.22 -1.26 2.30; O -1.82 -1.94 -1.06; Zn -2.46 1.65 -0.71; O 2.58 1.41 -0.81; O 0.55 -2.30 -2.22; O 0.98 2.13 2.39; In -2.83 -1.68 0.76; O -1.65 -1.52 2.62; O -3.42 0.28 0.45; O 0.66 -3.08 1.51", "H's_wavenumbers_cm⁻¹": [2505, 1254, 1112], "formation_energy_eV": {"r²SCAN": -1.3, "HSE06": -1.17, "DD-PBE0": -0.87, "HISS": -0.86, "HSE06, relaxed": -1.13}, "of_which_the_images'_correction_in_r²SCAN_eV": 0.12, "to_add_for_a_free_energy_eV": {"for its H, against 0.05 bar of H₂": {"100 °C": 0.42, "250 °C": 0.55}}}, {"charge": "0", "searched_without": "any start from the hydroxyl beside trapped electrons, which with one electron may be a form too, and the lowest", "starting_structures": "2, of which 1 trapped their charge elsewhere in the film and 1 gave electrons to the conduction band", "no_form": "r²SCAN found none here, and the hybrids weren't tried."}, {"charge": "−1", "searched_as": "H⁻ on metal", "starting_structures": "45, of which 6 went to another place or bonding and 1 gave electrons to the conduction band", "hydrogen_is": "H on metal", "hydrogen": [{"nearest_O_Å": 2.731, "its_metals": "Zn at 1.60 Å (3 O), Zn at 1.69 Å (4 O)", "Bader_charge_e": -0.38}], "from_the_chosen_site_Å": 3.14, "film's_change": {"furthest_move": "O by 1.26 Å", "move_over_0.5_Å": "1 O", "bonds_broken": "1 Zn–O", "bonds_made": "1 Zn–O"}, "atoms_within_3.5_Å_xyz": "H 0.00 0.00 0.00; Zn -0.95 -0.38 -1.23; Zn 0.39 -1.51 0.67; O -0.56 -0.33 2.65; O -1.45 1.36 -2.02; O 1.71 -2.13 -0.79; O 2.09 -1.25 1.77; O 1.94 1.94 1.25; O -0.80 -2.96 0.56; O 2.06 1.24 -2.00; O -0.04 -0.58 -3.09; Zn -1.24 1.49 2.53; Zn 1.79 2.59 -0.60; Zn 0.35 1.38 -2.91; O -2.49 -1.42 -1.52; O -1.68 2.66 0.96; In 1.48 0.44 2.92", "H's_wavenumbers_cm⁻¹": [1585, 1250, 519], "highest_filled_Kohn–Sham_level_with_over_8%_on_H,_where_near_or_over_the_valence_edge_eV": {"HSE06": -1.97, "DD-PBE0": -2.65, "HISS": -2.82, "HSE06, relaxed": -2.01}, "formation_energy_eV": {"r²SCAN": 0.87, "HSE06": 0.72, "DD-PBE0": 0.4, "HISS": 0.29, "HSE06, relaxed": 0.67}, "of_which_the_images'_correction_in_r²SCAN_eV": 0.1, "to_add_for_a_free_energy_eV": {"for its H, against 0.05 bar of H₂": {"100 °C": 0.32}}}, {"charge": "−1", "searched_as": "a hydroxyl beside two trapped electrons", "starting_structures": "98, of which 12 went to another place or bonding, 55 gave electrons to the conduction band and 2 trapped their charge elsewhere in the film. The structure given was relaxed from a minimum of another search in this cell", "hydrogen_is": "a hydroxyl", "hydrogen": [{"nearest_O_Å": 0.991, "next_O_Å": 1.73, "between_those_O_Å": 2.7, "nearest_O's_metals": "Zn at 2.04 Å (4 O), In at 2.18 Å (5 O), In at 2.39 Å (5 O)", "Bader_charge_e": 0.6}], "trapped_electrons": {"of_the_highest_filled_level": "In with 3 O has 21% (and gains 0.80 e), In with 5 O has 10% (and gains 0.29 e)", "closest_of_those_metals": "In–In at 2.85 Å, against 3.35 in the perfect film"}, "from_the_chosen_site_Å": 3.25, "film's_change": {"furthest_move": "O by 3.27 Å", "move_over_0.5_Å": "4 O and 3 Zn", "bonds_broken": "2 In–O and 4 Zn–O", "bonds_made": "1 In–O and 3 Zn–O"}, "atoms_within_3.5_Å_xyz": "H 0.00 0.00 0.00; O -0.90 0.19 0.37; O 1.40 -0.66 -0.77; Zn -2.02 -0.19 -1.29; Zn 0.20 -2.31 -0.79; Zn 2.05 1.37 -0.27; In -1.20 2.31 0.80; Zn 2.38 -0.93 0.95; In -0.92 -1.15 2.34; O 0.94 2.55 0.91; O 1.26 -0.68 2.53; O 0.16 -2.73 1.10; O -1.48 -2.10 -1.86; O -1.33 0.53 -2.87; Zn -0.21 1.96 -2.54; O 1.64 2.37 -1.83", "H's_wavenumbers_cm⁻¹": [3198, 1052, 997], "trapped_electrons'_Kohn–Sham_level_eV": {"r²SCAN": -0.5, "HSE06": -1.2, "DD-PBE0": -1.86, "HISS": -1.8, "HSE06, relaxed": -1.26}, "formation_energy_eV": {"r²SCAN": 1.12, "HSE06": 0.86, "DD-PBE0": 0.55, "HISS": 0.44, "HSE06, relaxed": 0.83}, "of_which_the_images'_correction_in_r²SCAN_eV": 0.07, "relaxed_at_+1,_in_r²SCAN_at_the_lower_cutoff": {"over_the_form_given_at_+1_eV": 2.25, "film's_furthest_atom_from_its_first_place_Å": 2.98}}], "level_(+1/−1)_from_the_conduction_edge_eV": {"r²SCAN": 1.09, "HSE06": 0.94, "DD-PBE0": 0.64, "HISS": 0.58, "HSE06, relaxed": 0.9}, "that_level_with_each_form_at_−1_eV": {"searched as H⁻ on metal": {"r²SCAN": 1.09, "HSE06": 0.94, "DD-PBE0": 0.64, "HISS": 0.58, "HSE06, relaxed": 0.9}, "searched as a hydroxyl beside two trapped electrons": {"r²SCAN": 1.21, "HSE06": 1.01, "DD-PBE0": 0.71, "HISS": 0.65, "HSE06, relaxed": 0.98}}, "stable_charge_at_the_conduction_edge,_before_any_hop": {"r²SCAN": "+1", "HSE06": "+1", "DD-PBE0": "+1", "HISS": "+1", "HSE06, relaxed": "+1"}, "those_methods_agree_on_it": true, "repeats": [{"method": "Exact exchange with RPA correlation in our DFT code, on r²SCAN's orbitals, with a screening cutoff of 200 eV and at the same k-point and structures. The program warns of so coarse a mesh, but in one InGaZnO₄ cell a 2×2×2 one moved a level and two barriers by under 0.01 eV (about 1% of a barrier). The gap and the edge are G₀W₀'s, on r²SCAN, with a 2×2×2 mesh and a screening cutoff of 100 eV, and the images' correction is r²SCAN's.", "cell's_gap_eV": 2.54, "level_(+1/−1)_with_the_first_form_at_−1,_from_the_conduction_edge_eV": 0.56}], "notes": ["In the second form at −1, the film doesn't go back once the defect is undone, but in r²SCAN stays 2.34 eV over where it began."], "note_on_the_runs": "A run of rough relaxations has up to four, with the time of all and the steps of the longest.", "run_times": ["rough r²SCAN relaxations of a search, in our DFT code, 27 runs (156 to 157 atoms): 46 to 363 s each on 8 vCPUs (AMD EPYC).", "relaxations with a learned potential, and not DFT, 2 runs (157 atoms): 7 s each on one shared H100.", "r²SCAN relaxation and single point, in our DFT code, 4 runs (156 to 157 atoms): 166 to 244 s each on 8 vCPUs (AMD EPYC, Intel Xeon).", "single points in HSE06, DD-PBE0, HISS, with the search for lower states, in our DFT code, 3 runs (157 atoms): 41 to 50 s each on one H100.", "HSE06 relaxation and single point, in our DFT code, 3 runs (157 atoms): 22 to 26 s each on one H100.", "r²SCAN force constants by finite differences, in our DFT code, 3 runs (157 atoms): 142 to 339 s each on 8 vCPUs (AMD EPYC).", "rough r²SCAN relaxations of a search, in our DFT code, 31 runs (156 to 157 atoms): 64 to 1,664 s each on 4 vCPUs (AMD EPYC, Intel Xeon).", "the molecule H₂ in each method, in our DFT code (2 atoms): 80 s on one H200.", "single point with r²SCAN, then GW, in our DFT code (156 atoms): 38 s on one H100.", "single point with r²SCAN, then the RPA, in our DFT code, 2 runs (157 atoms): 82 to 83 s each on one H100.", "r²SCAN relaxation and single point, in our DFT code (156 atoms): 10 s on one H200.", "single points in HSE06, DD-PBE0, HISS, with the search for lower states, in our DFT code (156 atoms): 33 s on one H200.", "HSE06 relaxation and single point, in our DFT code (156 atoms): 28 s on one H200.", "single points in r²SCAN, HSE06, DD-PBE0, HISS, with the search for lower states, in our DFT code (156 atoms): 98 s on one H200.", "single points in HSE06, with the search for lower states, in our DFT code (156 atoms): 31 s on one H200."]}